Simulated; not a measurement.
{"formula": "C4H14F2N2O10P2U2", "space_group": "P-1", "property": "electric field gradients and quadrupole couplings", "method": {"name": "r²SCAN+rVV10", "program": "dft", "known_error": "In our tests on 74 crystals, 83 quadrupole couplings of various elements lay typically 10% from the measured ones, and within 25% four times in five, though small ones can be far off."}, "notes": ["The gradients are for atoms at rest. Vzz is the tensor's principal value of largest size. A coupling is the size of eQVzz/h, for the isotope's tabulated quadrupole moment Q (Stone, IAEA, INDC(NDS)-0833, 2021). A site's number counts its element's sites in the structure's order. The gradients are calculated with harder PAW data than usual, which can change the gradients at elements other than U by about a tenth.", "Spin–orbit coupling is left out, which can move the gradients at and beside U. In our tests it moved some heavy elements' by next to nothing, and Bi's in Bi₂Se₃ by over half.", "Our tests had no ²H, and no ¹⁴N in a molecule. Where water or a CH₃, NH₃ or NH₄ group turns, a measured coupling is an average, and can be far smaller.", "The remaining notes are on the crystal's structure and ground state.", "Where empty 5f levels set the gap, that in r²SCAN+rVV10 can be far narrower than a hybrid functional's, and we haven't tested it against measurement.", "With spin–orbit coupling a gap in r²SCAN+rVV10 is usually too narrow, so it needn't be nearer the real one than the gap without."], "structure": {"cell": {"a": 6.563, "b": 6.883, "c": 9.009, "alpha": 102.76, "beta": 109.6, "gamma": 97.99}, "sites": [["N", "2i", 0.1791, 0.4077, 0.4887], ["H", "2i", 0.0664, 0.8024, 0.7272], ["H", "2i", 0.11, 0.7979, 0.5437], ["H", "2i", 0.1488, 0.4582, 0.7174], ["H", "2i", 0.2376, 0.4851, 0.4184], ["H", "2i", 0.2718, 0.3609, -0.0226], ["H", "2i", 0.2776, 0.3048, 0.5106], ["H", "2i", 0.3728, 0.6327, 0.7127], ["U", "2i", 0.3159, 0.882, 0.2558], ["C", "2i", 0.0578, 0.703, 0.6123], ["C", "2i", 0.1996, 0.551, 0.6466], ["P", "2i", 0.1807, 0.3303, 0.0927], ["O", "2i", 0.0728, 0.7191, 0.9901], ["O", "2i", 0.0797, 0.889, 0.3123], ["O", "2i", 0.2668, 0.5274, 0.2367], ["O", "2i", 0.2651, 0.1567, 0.1547], ["O", "2i", 0.4394, 0.1262, 0.7879], ["F", "2i", 0.5014, 0.1797, 0.4847]], "relaxed_in": "r²SCAN+rVV10", "starting_structure": "a measured one from the Crystallography Open Database"}, "values": {"sites": {"N": {"Vzz_1e21_V_per_m2": -2.16, "asymmetry": 0.73, "isotope": "14N", "quadrupole_coupling_size_MHz": 1.07, "highest_NQR_line_MHz": 0.997}, "H1": {"Vzz_1e21_V_per_m2": 2.57, "asymmetry": 0.09, "isotope": "2H", "quadrupole_coupling_size_MHz": 0.177, "highest_NQR_line_MHz": 0.137}, "H2": {"Vzz_1e21_V_per_m2": 2.51, "asymmetry": 0.07, "isotope": "2H", "quadrupole_coupling_size_MHz": 0.173, "highest_NQR_line_MHz": 0.133}, "H3": {"Vzz_1e21_V_per_m2": 2.51, "asymmetry": 0.06, "isotope": "2H", "quadrupole_coupling_size_MHz": 0.173, "highest_NQR_line_MHz": 0.133}, "H4": {"Vzz_1e21_V_per_m2": 2.29, "asymmetry": 0.01, "isotope": "2H", "quadrupole_coupling_size_MHz": 0.158, "highest_NQR_line_MHz": 0.119}, "H5": {"Vzz_1e21_V_per_m2": 1.63, "asymmetry": 0.02, "isotope": "2H", "quadrupole_coupling_size_MHz": 0.113, "highest_NQR_line_MHz": 0.085}, "H6": {"Vzz_1e21_V_per_m2": 2.72, "asymmetry": 0.05, "isotope": "2H", "quadrupole_coupling_size_MHz": 0.188, "highest_NQR_line_MHz": 0.143}, "H7": {"Vzz_1e21_V_per_m2": 2.53, "asymmetry": 0.06, "isotope": "2H", "quadrupole_coupling_size_MHz": 0.175, "highest_NQR_line_MHz": 0.134}, "U": {"Vzz_1e21_V_per_m2": 101, "asymmetry": 0.08, "Vzz_axis": "towards a neighbouring O"}, "C1": {"Vzz_1e21_V_per_m2": 4.22, "asymmetry": 0.37}, "C2": {"Vzz_1e21_V_per_m2": 4.1, "asymmetry": 0.35}, "P": {"Vzz_1e21_V_per_m2": -1.94, "asymmetry": 0.42}, "O1": {"Vzz_1e21_V_per_m2": 7.75, "asymmetry": 0.15, "isotope": "17O", "quadrupole_coupling_size_MHz": 4.8, "highest_NQR_line_MHz": 1.43}, "O2": {"Vzz_1e21_V_per_m2": 0.4, "asymmetry": 0.6, "isotope": "17O", "quadrupole_coupling_size_MHz": 0.248, "highest_NQR_line_MHz": 0.07}, "O3": {"Vzz_1e21_V_per_m2": 7.9, "asymmetry": 0.35, "isotope": "17O", "quadrupole_coupling_size_MHz": 4.89, "highest_NQR_line_MHz": 1.43}, "O4": {"Vzz_1e21_V_per_m2": 8.42, "asymmetry": 0.05, "isotope": "17O", "quadrupole_coupling_size_MHz": 5.21, "highest_NQR_line_MHz": 1.56}, "O5": {"Vzz_1e21_V_per_m2": 0.56, "asymmetry": 0.19, "isotope": "17O", "quadrupole_coupling_size_MHz": 0.35, "highest_NQR_line_MHz": 0.104}, "F": {"Vzz_1e21_V_per_m2": 3.08, "asymmetry": 0.68}}}, "ground_state": {"method": "r²SCAN+rVV10", "program": "dft", "energy_above_hull_meV_per_atom": 126, "magnetic_order": "none"}, "run_times": {"this_property": ["r²SCAN+rVV10 single point with electric field gradients (36 atoms, 120 k-points, 800 eV cutoff): 75 s on 16 vCPUs (AMD EPYC)."]}}